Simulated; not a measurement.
{"step": "MoCpN* → MoN* + (Cp)*", "abbreviations": {"Cp": "cyclopentadienyl, C5H5"}, "face": "Mo(111)", "about": "Part of a network of reactions for the thermal atomic layer deposition of Mo on itself. The slab was cut from the crystal at rev-vdW-DF2's lattice (a = 3.149 Å), and is 9.7 Å thick, with its lowest 50% of atoms held. In rev-vdW-DF2 its surface energy is 8% above that of the lowest face that was tried, (110). In rev-vdW-DF2's tests of this slab with Cl, CO and an adatom, a finer k-mesh than the energies' moved an energy of adsorption by up to 0.03 eV (1.5%), a wider cell (where the site was the same) by 0.010 eV (0.6%), and more held layers by 0.06 eV (3.7%), where the percentages are of those energies' mean size.", "method": "Plane-wave PAW DFT in our DFT code. rev-vdW-DF2 made the structures and vibrations, from starts that learned potentials proposed, and r²SCAN+rVV10, optB88-vdW and RPBE are single points on those structures. optB88-vdW is close kin to rev-vdW-DF2, so their agreement shows little, and RPBE has no dispersion, so it binds large fragments too weakly. A star marks what is adsorbed. Each fragment is alone in its cell on a clean face, where a film that grows is crowded and rough. Energies are electronic, with no zero-point energy unless they say so. The slab is Mo84, with its lowest 42 atoms held, in a cell of 1.20 nm² by 27.5 Å, with a dipole correction. Its k-mesh is 2×2 shifted for structures and 3×3 shifted for energies, which are extrapolated from a Gaussian smearing of 0.2 eV. Each energy had a search for lower electronic states. rev-vdW-DF2's also tested for a magnet, and the other methods have spin only where it found one. Wavenumbers are with the slab held still, so by the reduced mass the stretch of a bond to one of its atoms is too low, by up to about half where that atom is much the lighter. Reactants and products are each at their lowest found, and apart, from runs that aren't among those timed here. Atoms count as bonded within 1.22 times the sum of their covalent radii plus 0.1 Å, and hollows of different stacking aren't told apart.", "search": "The learned potential PET-MAD began 32 scans, and refined the lowest, which it also tried at 24 other places. Another learned potential climbed from 32 copies of the lowest tops. DFT tried 2 of the lowest paths, and a lower one may exist. Moves between sites and conformers are taken to be faster than the step. One calculator jumped between all these structures, which is the likely cause of any warning on its trajectory's energy.", "known_errors": ["Against 15 barriers of small molecules on Ru, Rh, Ir and NiAl, derived from measurements (three are those of functionals that match molecular beams, one of them RPBE), the mean absolute error was 0.41 eV (46% of the mean size) in rev-vdW-DF2, 0.50 (55%) in r²SCAN+rVV10, 0.35 (39%) in optB88-vdW and 0.16 (18%) in RPBE. On average rev-vdW-DF2 put the 7 from the gas 0.56 eV (77%) too low, the 5 splittings on the surface 0.29 eV (31%) too low and the 3 recombinations 0.28 eV (22%) too high. In rev-vdW-DF2, 29 differences between them of over 0.2 eV (0.87 on average) were 58% off, and 86% had the right sign. So rev-vdW-DF2 missed our pass mark (0.2 eV and 25%, with differences under 50% off and 85% right in sign). RPBE met it. Trends between faces are barely tested. No measured case had a halogen, a precursor or a large ligand, or was on Mo or a silicide.", "In all 26 whole reactions that were checked against tabulated enthalpies (of metal halides, carbonyls and RuO₄), all four methods put the way from the gaseous precursor to the film too far uphill, by a mean 1.6 to 1.9 eV a molecule (47% to 57% of the mean size). Their spread doesn't show this error, and how it's shared among the steps is unknown.", "A random 162 steps were searched again on PET-MAD alone, about three times as hard and from another seed. In rev-vdW-DF2 its top was over 0.1 eV lower (about 14% of a typical barrier) in 24, and that much higher in 11. Only 10 of the lower ones were converged saddles that lead to the products, and those were at most 0.5 eV lower.", "As a test of the program alone, VASP made r²SCAN+rVV10 single points on the same structures for 1099 steps of smaller fragments without spin. Its barriers differed from our DFT code's by a mean 0.004 eV (0.6% of their mean size), and by at most 0.03."], "outcome": "The top is a saddle that was converged on DFT's forces, with a negative curvature along its mode. DFT relaxations from its two sides gave the structures before and after it. Those could stop at 0.05 eV/Å, so either may be a shelf and no true minimum. It's the highest point of a path of several stages, not all of which DFT followed. The reactants are still whole on both sides of this saddle, so it only changes how they're bound. A further search went on from there towards the products, and its top lies 0.04 eV lower in rev-vdW-DF2.", "top_above_the_reactants_eV": {"rev-vdW-DF2": 0.99, "r²SCAN+rVV10": 1.06, "optB88-vdW": 0.95, "RPBE": 1.11, "range": "0.16 eV, 16% of their mean size (0.11 eV without RPBE)"}, "reaction_energy_eV": {"rev-vdW-DF2": 0.43, "r²SCAN+rVV10": 0.46, "optB88-vdW": 0.39, "RPBE": 0.49, "range": "0.10 eV, 23% of their mean size (0.07 eV without RPBE)", "signs": "agree"}, "rates": {"about": "By transition-state theory, at kT/h over the highest in free energy of the top and the two sides, with no tunnelling, diffusion or count of equivalent paths. Where two fragments meet, a constant is per site, and is to be multiplied by both coverages. The adsorbate's atoms vibrate harmonically on a rigid slab, with imaginary modes and those under 50 cm⁻¹ raised to that, which understates the entropy of what is loosely bound.", "°C": [200, 300, 400], "forward": {"rev-vdW-DF2_zero_point_change_to_the_top_eV": -0.08, "rev-vdW-DF2_prefactor_over_the_top_at_300_°C_per_s": "4.8e+12", "log10_rate_constant_per_s": {"rev-vdW-DF2": [2.9, 4.6, 5.9], "r²SCAN+rVV10": [2.1, 4.0, 5.3], "optB88-vdW": [3.3, 5.0, 6.2], "RPBE": [1.6, 3.6, 5.0], "range": [1.7, 1.4, 1.2], "range_without_RPBE": [1.2, 1.0, 0.9]}}, "backward": {"rev-vdW-DF2_zero_point_change_to_the_top_eV": -0.05, "rev-vdW-DF2_prefactor_over_the_top_at_300_°C_per_s": "6.6e+12", "log10_rate_constant_per_s": {"rev-vdW-DF2": [7.3, 8.3, 9.0], "r²SCAN+rVV10": [6.8, 7.9, 8.7], "optB88-vdW": [7.3, 8.3, 9.0], "RPBE": [6.7, 7.8, 8.6], "range": [0.6, 0.5, 0.4], "range_without_RPBE": [0.5, 0.4, 0.3]}}}, "in_rev-vdW-DF2": {"apart": {"MoCpN*": "Mo to 6 Mo; N to 4 Mo", "MoN*": "Mo to 7 Mo; N to 2 Mo", "(Cp)*": "C to 1 Mo (×5)"}, "along_the_path": {"before": {"eV_against_the_top_on_the_structures_mesh": -0.05, "parting_Mo1–C2_Å": 2.19, "bonded": "Mo to 6 Mo; C to 1 Mo (×2); N to 3 Mo"}, "top": {"eV_against_the_top_on_the_structures_mesh": 0.0, "parting_Mo1–C2_Å": 2.29, "bonded": "Mo to 7 Mo; C to 1 Mo (×4); N to 3 Mo"}, "after": {"eV_against_the_top_on_the_structures_mesh": -0.63, "parting_Mo1–C2_Å": 2.51, "bonded": "Mo to 7 Mo; C to 1 Mo (×5); N to 2 Mo"}}, "at_the_top": {"bonds_to_the_slab_Å": {"Mo1–Mo(s)": [2.59, 2.6, 2.76, 2.76, 3.0, 3.0, 3.42], "C4–Mo(s)": [2.64], "C6–Mo(s)": [2.39], "C8–Mo(s)": [2.35], "C10–Mo(s)": [2.62], "N12–Mo(s)": [2.02, 2.3, 2.35]}, "own_bonds_Å": {"Mo1–C2": 2.29, "C2–C4": 1.44, "C4–C6": 1.41, "C6–C8": 1.43, "C2–C10": 1.45, "C8–C10": 1.43, "Mo1–N12": 1.9}, "bader_charge_e": -1.22, "bader_charges_e": {"Mo1": 0.55, "C2": -0.23, "C4": -0.1, "C6": -0.14, "C8": -0.15, "C10": -0.15, "N12": -1.26}, "work_function_eV": {"clean": 4.27, "with_it": 3.86}, "d_band_centre_of_the_bonded_atoms_when_clean_eV": -0.17, "largest_move_of_a_slab_atom_Å": 0.34, "wavenumbers_cm-1": "81i 66 72 91 129 153 189 202 218 310 430 561 574 598 659 715 732 783 801 832 842 961 966 1026 1035 1072 1224 1303 1331 1379 1388 3039 3113 3122 3133 3136", "structure_Å": "Mo1 0.00 0.00 1.01; C2 -1.02 -0.84 2.88; H3 -0.56 -0.07 3.51; C4 -2.44 -0.94 2.63; H5 -3.15 -0.13 2.74; C6 -2.76 -2.29 2.36; H7 -3.76 -2.69 2.27; C8 -1.54 -3.04 2.33; H9 -1.43 -4.12 2.25; C10 -0.46 -2.15 2.61; H11 0.57 -2.45 2.79; N12 1.22 1.46 1.03; Mo(s) 0.09 0.11 -1.58; Mo(s) 1.00 -2.28 -0.67; Mo(s) 1.96 2.25 -0.67; Mo(s) -2.39 0.66 -0.67; Mo(s) -1.65 -1.88 0.29; Mo(s) 2.59 -0.20 0.09; Mo(s) -0.58 2.54 0.09"}}, "run_times": ["a search for a fragment's poses with the learned potential PET-MAD (96 atoms): 686 s on 16 vCPUs (Intel Xeon).", "a search for a step's saddles with the learned potential PET-MAD, 2 runs (96 atoms): 1,716 to 2,482 s each on 16 vCPUs (Intel Xeon).", "rev-vdW-DF2 search for a saddle and its ends in our DFT code, with the learned potential PET-MAD choosing the steps, 3 runs (96 atoms): 985 to 2,578 s each on 16 vCPUs (AMD EPYC, Intel Xeon).", "rev-vdW-DF2 relaxation of a slab in our DFT code (84 atoms): 71 s on 16 vCPUs (Intel Xeon).", "rev-vdW-DF2 single point on a slab in our DFT code, with a search for lower electronic states, 3 runs (84 to 96 atoms): 73 to 595 s each on 16 vCPUs (AMD EPYC, Intel Xeon).", "r²SCAN+rVV10 single point on a slab in our DFT code, with a search for lower electronic states, 2 runs (84 to 96 atoms): 220 to 813 s each on 16 vCPUs (AMD EPYC, Intel Xeon).", "optB88-vdW single point on a slab in our DFT code, with a search for lower electronic states, 2 runs (84 to 96 atoms): 70 to 202 s each on 16 vCPUs (AMD EPYC, Intel Xeon).", "RPBE single point on a slab in our DFT code, with a search for lower electronic states, 2 runs (84 to 96 atoms): 74 to 80 s each on 16 vCPUs (AMD EPYC).", "searches for saddles and their ends with a learned potential, and not DFT (96 atoms): 47 s on one shared H100.", "rev-vdW-DF2 force constants of an adsorbate by finite differences in our DFT code, 2 runs (96 atoms): 961 to 1,879 s each on 16 vCPUs (AMD EPYC, Intel Xeon)."]}